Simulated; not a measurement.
{"formula": "HfAu6In", "space_group": "C2/m", "property": "optical response and colour of a metal", "method": {"name": "r²SCAN", "program": "dft", "known_error": "In our tests on 21 metals, its reflectance near 633 nm missed the measured one by 4 percentage points in the median, but by 19 to 28 in copper, TiN and AuAl₂, and in an earlier test by 38 in VN."}, "notes": ["The spectrum is that of independent particles, without local fields or spin–orbit coupling. The free electrons' damping isn't calculated, but taken as 0.1 eV. The transitions between bands are smeared by 0.1 eV, and their lifetimes, which would smooth peaks and dips, are left out.", "A reflectance is a flat surface's at normal incidence, and the colour is that of its mirror reflection in daylight. They and ε are means over polarisations. The film is free-standing and has that mean ε, and the sunlight is AM1.5G. The sphere is far smaller than the wavelength, and a value for a range is a mean over photon energy.", "r²SCAN puts the filled d bands of Au too high, so any transitions from them begin too low, in a true metal by some tenths of an eV.", "The lowest plasmon is taken as the first energy at which ε₁ rises through zero with an ε₂ under 2, or under 5 if that zero is sharp. The strongest peak of energy loss can lie far higher. Over 8 eV ε₁ often grazes zero, so the plasmon can be many eV wide, and another zero could have counted. Its energy hasn't been tested against measurement."], "structure": {"cell": {"a": 9.261, "b": 4.183, "c": 8.341, "beta": 115.74}, "sites": [["Hf", "2a", 0, 0, 0], ["Au", "4i", 0.2454, 0, 0.366], ["Au", "4i", 0.2545, 0, 0.8822], ["Au", "4i", 0.4971, 0, 0.7518], ["In", "2c", 0, 0, 0.5]], "relaxed_in": "r²SCAN", "starting_structure": "a calculated one from the Alexandria database"}, "values": {"unscreened_plasma_energy_of_free_electrons_eV": 4.13, "least_unscreened_plasma_energy_over_polarisations_eV": 3.21, "polarisation_of_plasmon_and_onset": "in the direction in which the crystal conducts best", "lowest_plasmon_eV": 11.37, "interband_onset_eV": null, "reflectance_percent": {"450 nm": 59, "550 nm": 65, "633 nm": 68, "650 nm": 69}, "permittivity_at_633_nm": {"ε1": -12, "ε2": 28}, "interband_ε2": {"0.5 eV": 29, "0.75 eV": 43, "1 eV": 54, "1.25 eV": 53, "1.5 eV": 45, "2 eV": 26, "3 eV": 14, "5 eV": 6.7}, "plasmonic_quality_−ε1/ε2_at_633_nm": 0.44, "colour_CIELAB": {"L*": 84, "a*": 1, "b*": 5, "C*": 5}, "sunlight_absorbed_by_an_opaque_piece_percent": 35, "daylight_through_a_10_nm_film_percent": 19, "width_of_hyperbolic_range_eV": 0.0, "absorption_of_a_small_sphere_in_water_um2_per_um3": {"400 to 700 nm": 14, "700 to 1350 nm": 2.8}, "mean_interband_ε2_from_800_to_2500_nm": 47}, "ground_state": {"method": "r²SCAN", "program": "dft", "energy_above_hull_meV_per_atom": 30, "magnetic_order": "none"}, "notes_on_the_results": {"notes": ["The free electrons' plasma energy is 4.13 eV (4.7 along b, 4.3 at 27° from c and 3.2 at 52° from a). The plasmon is given for light polarised in the direction in which the crystal conducts best. That polarisation's ε₁ first rises through zero at 0.59 eV, but with an ε₂ of 35 that is too damped to count as a plasmon. The lowest zero that is sharp, or has little loss, is the plasmon at 11.37 eV.", "Up to 8 eV, the mean ε₂ of the transitions between bands has a local peak of 54 at 1.1 eV. For light polarised in the direction in which the crystal conducts best, the ε₂ of the transitions between bands is already over 1 at 0.3 eV, the lowest energy that is looked at, so no onset is given. A clear window, in which it stays under 1 just above the plasmon, is looked for only where the plasmon lies under 5 eV.", "At 633 nm, by axis, ε is −18 + 25i along b, −16 + 28i nearly perpendicular to the ab plane and −2.8 + 30i at 6° from a. Depending on the polarisation, the reflectance runs from 62 to 72%, a contrast of 11 points by the unrounded values.", "The absorption of a small sphere of it in water has no strong, clear peak between 0.5 and 5 eV, but rises to 68 μm² per μm³ by 5 eV. The sphere's plasmon needs ε₁ near −3.5 and a small ε₂.", "From 1.20 eV to 1.75 eV, ε₁ is negative for one polarisation and positive for another, and that is the widest of several such stretches. But to count as hyperbolic it has to be larger in size than ε₂ in both, and no such range is 0.05 eV wide. Within that stretch it comes nearest at 1.51 eV, where ε is −12 + 47i along b and 11 + 42i perpendicular to the bc plane."]}, "run_times": {"this_property": ["r²SCAN single point with independent-particle optics (8 atoms, 480 k-points, 240-point k-mesh for the optics, 126 bands, k·p interpolation between the k-points): 2.1 min on 4 vCPUs (AMD EPYC)."]}}